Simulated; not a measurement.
{"formula": "Tl3Y2PuS6", "space_group": "C2/m", "property": "effective masses", "method": {"name": "r²SCAN+rVV10 without spin–orbit coupling or phonons, as the bare bands' conductivity masses, averaged over each edge's carriers at 300 K", "program": "The DFT code and BoltzTraP2 26.3.1"}, "notes": ["A carrier's mass is the harmonic mean over directions.", "The distance to the next band is the least at one k-point, among the states within 0.1 eV of the edge.", "The masses are averaged over magnetic domains.", "The moments are held in their order, which a real crystal may have lost at 300 K. Another order, even of nearly the same energy, can halve or double a heavy mass.", "Values are capped at 50 mₑ. A heavier mass is only rough, and the interpolation's noise can make it far too light.", "In reality an actinide's 5f bands are much changed by spin–orbit coupling and by correlation, which are left out, so the figures for any edge that is made of them are only a rough guide.", "The remaining notes are on the crystal's structure and ground state.", "A partly filled 5f shell has several states in r²SCAN, and a calculation can end in one that is up to 0.1 eV per atom above the lowest, with another gap and another ranking of the magnetic orders.", "r²SCAN puts the filled 5f levels of plutonium too high and the empty ones too low, so the real gap may be much wider than r²SCAN's.", "With spin–orbit coupling a gap in r²SCAN+rVV10 is usually too narrow, so it needn't be nearer the real one than the gap without.", "r²SCAN+rVV10 can choose the wrong magnetic order, or give one to a crystal that really has none."], "caution": "Some of these results are doubtful; see the notes after them.", "values": {"electron_mass_mₑ": 17, "electron_masses_by_direction_mₑ": {"at 3° from a": 9.0, "along b": 23, "at 3° from the normal to the ab plane": "over 50"}, "electron_density_of_states_mass_mₑ": 13, "effective_density_of_conduction_states_at_300_K_per_cm3": 1.2e+21, "distance_to_the_next_conduction_band_of_its_spin_eV": 0.03, "hole_mass_mₑ": "over 50", "hole_masses_by_direction_mₑ": {"along b": "over 50", "normal to the bc plane": "over 50", "along c": "over 50"}, "hole_density_of_states_mass_mₑ": 17, "effective_density_of_valence_states_at_300_K_per_cm3": 1.8e+21, "distance_to_the_next_valence_band_of_its_spin_eV": 0.11}, "structure": {"cell": {"a": 6.987, "b": 12.095, "c": 7.78, "beta": 107.38}, "sites": [["Tl", "2a", 0, 0, 0], ["Tl", "4g", 0, 0.3341, 0], ["Y", "4h", 0, 0.1667, 0.5], ["Pu", "2d", 0, 0.5, 0.5], ["S", "4i", 0.2284, 0, 0.7], ["S", "8j", 0.2363, 0.3308, 0.7012]], "relaxed_in": "r²SCAN+rVV10", "starting_structure": "a calculated one from the Alexandria database"}, "ground_state": {"method": "r²SCAN+rVV10", "program": "dft", "energy_above_hull_meV_per_atom": 0, "magnetic_order": "antiferromagnetic"}, "notes_on_the_results": {"notes": ["Electrons: 8.96 mₑ at 3° from a, 23.1 along b and 56 at 3° from the normal to the ab plane, with a harmonic mean of 17.4. Their density-of-states mass, with all bands and valleys, is 13.2 mₑ. At the edge's own wavevector, the next band of its spin lies 0.17 eV higher. Among the states within 0.1 eV of the edge, that vertical distance falls to about 0.03 eV.", "Holes: 74 mₑ along b, 190 normal to the bc plane and 360 along c, with a harmonic mean of 140. Their density-of-states mass, with all bands and valleys, is 17.3 mₑ. At the edge's own wavevector, the next band of its spin lies 0.14 eV lower. Among the states within 0.1 eV of the edge, that vertical distance falls to about 0.11 eV.", "The gap of these bands, 0.97 eV, is well under HSE06's, 2.31, so their edges may be other states than the real ones, or have other shapes.", "The magnetic cell is twice as large as the crystal's primitive cell. That folds the bands, so the next band can be the same one, brought from another wavevector.", "The remaining notes are on the crystal's structure and ground state.", "The ground state's moments on plutonium are the spins alone, without the orbital moments that spin–orbit coupling brings. The real moments on plutonium, and their order, may be quite different, or they may vanish.", "In its magnetic order, a distortion strains the crystal by up to 0.2% and shifts atoms by up to 0.02 Å, which is averaged out in the structure that is given."], "on_the_method": {"known_error": "We have no test on magnets or on bands as narrow as its electrons' and holes', whose masses depend strongly on the functional, and whose real carriers often hop as small polarons."}}, "run_times": {"this_property": ["r²SCAN+rVV10 single point with band energies, 5 runs (24 atoms, 90 k-points, spin-polarised): from 2.4 min (bands at 46 k-points) to 15 min (bands at 270 k-points) on 16 vCPUs, summing to 33 min.", "BoltzTraP2, band interpolation and Boltzmann transport (24 atoms, 12 bands, 276 irreducible k-points): 3 s on 4 vCPUs (AMD EPYC).", "Together these used 8.8 vCPU-hours."]}}